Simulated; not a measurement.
{"material": "amorphous Si₆₇N₂₃H₁₀ at 2.348 g/cm³", "family": "covalent amorphous films", "design": {"base": "Si", "second": "N", "second_percent": 23, "third": "H", "third_percent": 10, "fourth": null, "fourth_percent": 0, "packing": 94}, "nominal_atomic_percent": {"H": 10.0, "N": 23.0, "Si": 67.0}, "method": "One cell of this glass, which learned potentials quenched from the melt and DFT then relaxed. One cell's values scatter about the glass's. Springs hindered gas molecules from forming while it was hot, and where there is Si they also hinder any O from bonding to C or H. The density is an input. So fast a quench leaves far more dangling bonds than a real film has, and the composition may really crystallise or unmix. VASP then calculated the cells in r²SCAN+rVV10 at one k-point, without spin. A cell counts as relaxed if no force is over 0.15 eV/Å. A learned potential proposes how the ions follow a strain or a field, and directions in which it slides are pinned. That can leave one cell's modulus a fifth too high. The moduli are Voigt's averages, an upper bound. Neighbours are counted within 0.4 Å of the sum of their covalent radii but not across four-membered rings, and their means are over the atoms other than hydrogen. The mean bond length averages each kind of bond's median, and leaves out bonds to hydrogen. The formation energy is from the elements' crystals and molecules, whose runs had their own cutoff and k-meshes, with no correction. The electrons' responses are plain r²SCAN's. The spectrum is of independent electrons on a finer mesh, with the empty bands raised by HSE06's shift. The index is at 633 nm, from ε∞ in a finite field, with that spectrum's dispersion. A defect's absorption can pull a cell's index below √ε∞.", "check_against_measurements": {"summary": "Against measurements on deposited films, at their measured densities, this method's mean error, and its root-mean-square error in a change, were: Young's modulus 15% high and 31% (9 cases, and 4 with no value); index 31% high and 76% (10 cases, and 7 with no value); dielectric constant κ 4% low and 23% (13 cases, and 1 with no value). Over amorphous materials of all sorts, they were 1% high and 2% for 50 bond lengths, and 1% high and 13% for 53 coordination numbers. The index did no better than predicting no change. No formation energy or thermal conductivity was compared.", "properties": {"Young's modulus": {"bar": "missed, with an error in a change of 31%, against a bar of 22% and 143% for predicting no change", "least_change_taken_as_resolved": "37%"}, "dielectric constant κ": {"bar": "missed, with an error in a change of 23%, against a bar of 15% and 40% for predicting no change", "least_change_taken_as_resolved": "27%"}, "mean bond length": {"bar": "missed, with an error in a change of 2.7% among films, against a bar of 2% and 22% for predicting no change", "least_change_taken_as_resolved": "4%"}, "mean coordination number": {"bar": "missed, with an error in a change of 13% (15% among films), against a bar of 10% and 69% for predicting no change", "least_change_taken_as_resolved": "17%"}}, "failed": {"refractive index": "an error in a change of 76%, against a bar of 3.5% and 18% for predicting no change"}}, "atoms_in_the_cell": {"H": 11, "N": 25, "Si": 73}, "density_g_per_cm3": 2.348, "youngs_modulus_gpa": 129.98, "mean_coordination": 3.663, "mean_bond_length_angstrom": 2.111, "formation_energy_ev_per_atom": -0.223, "pressure_gpa": -2.548, "static_dielectric_constant": 12.379, "refractive_index": 3.433, "bulk_modulus_gpa": 77.195, "shear_modulus_gpa": 53.298, "electronic_dielectric_constant": 9.93, "hse06_gap_between_levels_at_gamma_ev": 1.049, "failures": [], "structure_from_the_learned_potential": {"cubic_cell_side_angstrom": 11.948, "positions_angstrom": {"H": [[11.254, 0.415, 8.893], [0.927, 7.107, 3.572], [5.169, 6.066, 11.557], [11.843, 6.451, 11.351], [4.552, 7.022, 9.57], [10.722, 8.855, 9.642], [6.68, 5.003, 2.258], [7.065, 3.803, 10.051], [9.169, 7.944, 4.937], [7.713, 7.503, 7.773], [3.3, 7.017, 11.549]], "N": [[1.272, 7.647, 1.085], [8.991, 5.386, 9.284], [11.533, 5.333, 2.09], [4.22, 3.588, 9.051], [8.684, 5.867, 6.429], [3.837, 6.485, 4.893], [3.806, 7.053, 2.07], [10.926, 3.293, 4.89], [3.245, 9.481, 0.369], [8.841, 5.86, 3.472], [11.201, 6.368, 10.566], [6.429, 5.089, 4.875], [4.155, 3.955, 6.077], [11.005, 6.994, 7.824], [3.446, 5.877, 7.611], [1.598, 7.659, 6.363], [9.156, 5.792, 0.505], [10.743, 4.292, 7.13], [6.362, 4.878, 7.724], [4.331, 4.479, 3.192], [8.101, 3.222, 6.054], [1.488, 4.906, 5.669], [11.152, 6.31, 5.222], [6.154, 7.362, 3.462], [9.923, 1.515, 7.009]], "Si": [[11.867, 3.605, 1.694], [11.694, 4.702, 5.665], [6.682, 9.898, 0.818], [1.813, 8.158, 9.485], [5.959, 0.454, 10.269], [6.201, 9.005, 10.672], [5.631, 0.012, 0.639], [2.584, 8.782, 7.4], [8.259, 9.791, 9.839], [2.913, 9.839, 10.625], [3.623, 3.847, 0.485], [4.308, 1.842, 9.342], [2.404, 1.326, 10.641], [2.86, 1.95, 4.13], [5.011, 9.451, 7.308], [0.336, 11.392, 6.074], [9.807, 0.542, 2.535], [8.536, 0.481, 7.368], [1.014, 6.34, 2.307], [0.988, 0.597, 4.13], [9.959, 6.134, 2.043], [10.233, 8.56, 1.874], [4.611, 4.562, 7.655], [2.429, 3.43, 5.887], [0.406, 9.186, 1.23], [7.937, 7.096, 0.516], [0.027, 11.274, 11.819], [5.938, 1.426, 2.448], [7.363, 4.767, 6.285], [2.131, 2.593, 1.879], [7.723, 0.621, 3.672], [7.216, 5.081, 9.299], [4.78, 1.136, 5.457], [4.847, 10.429, 9.454], [1.915, 0.488, 0.86], [7.149, 8.514, 2.589], [7.418, 8.949, 7.769], [3.215, 6.421, 9.253], [5.298, 3.558, 2.038], [1.069, 3.118, 9.994], [3.387, 0.93, 7.419], [3.08, 4.317, 10.207], [7.278, 10.344, 4.299], [4.716, 4.969, 4.785], [9.864, 5.651, 7.754], [8.829, 9.218, 0.114], [10.03, 0.814, 11.851], [10.819, 9.669, 5.636], [3.584, 9.868, 3.661], [1.372, 11.37, 9.886], [1.279, 10.474, 3.049], [8.622, 10.254, 6.281], [11.228, 2.217, 3.505], [9.893, 5.281, 10.881], [2.975, 7.831, 0.781], [9.833, 3.048, 6.275], [11.001, 3.115, 11.426], [3.648, 10.843, 1.408], [10.747, 10.298, 3.353], [4.39, 7.598, 3.608], [1.432, 2.374, 7.74], [9.444, 6.502, 4.992], [7.074, 5.875, 3.459], [1.998, 11.008, 7.591], [2.568, 6.255, 6.103], [3.202, 5.399, 2.141], [7.209, 1.686, 5.788], [11.768, 7.56, 6.31], [6.321, 6.672, 10.848], [11.489, 0.982, 7.526], [5.1, 10.74, 5.257], [11.479, 7.601, 9.382], [8.314, 0.196, 9.85]]}}, "structure_relaxed_by_dft": {"cubic_cell_side_angstrom": 11.948, "positions_angstrom": {"H": [[11.265, 0.384, 8.856], [0.899, 7.166, 3.525], [5.173, 5.932, 11.554], [11.873, 6.451, 11.366], [4.545, 7.032, 9.549], [10.734, 8.861, 9.677], [6.737, 5.096, 2.215], [7.077, 3.764, 10.042], [9.143, 7.985, 4.964], [7.693, 7.493, 7.657], [3.463, 7.048, 11.515]], "N": [[1.327, 7.573, 0.998], [8.992, 5.389, 9.299], [11.565, 5.32, 2.094], [4.215, 3.584, 9.067], [8.683, 5.892, 6.442], [3.818, 6.477, 4.88], [3.833, 7.076, 2.065], [10.942, 3.279, 4.888], [3.226, 9.502, 0.355], [8.854, 5.872, 3.496], [11.205, 6.376, 10.595], [6.432, 5.113, 4.877], [4.149, 3.945, 6.074], [11.022, 6.998, 7.842], [3.427, 5.855, 7.601], [1.591, 7.662, 6.365], [9.16, 5.771, 0.539], [10.732, 4.32, 7.109], [6.36, 4.882, 7.738], [4.374, 4.499, 3.173], [8.103, 3.251, 6.067], [1.479, 4.916, 5.647], [11.149, 6.335, 5.224], [6.147, 7.407, 3.522], [9.92, 1.547, 7.04]], "Si": [[11.88, 3.592, 1.697], [11.687, 4.716, 5.651], [6.751, 9.894, 0.797], [1.813, 8.146, 9.499], [5.933, 0.422, 10.278], [6.156, 8.948, 10.711], [5.657, 11.929, 0.646], [2.578, 8.775, 7.404], [8.171, 9.744, 9.843], [2.895, 9.85, 10.602], [3.614, 3.86, 0.48], [4.303, 1.832, 9.376], [2.384, 1.322, 10.646], [2.868, 1.955, 4.135], [4.994, 9.444, 7.287], [0.339, 11.405, 6.035], [9.798, 0.506, 2.582], [8.528, 0.513, 7.405], [1.034, 6.352, 2.294], [1.023, 0.574, 4.085], [9.982, 6.114, 2.068], [10.284, 8.508, 1.831], [4.607, 4.549, 7.658], [2.401, 3.434, 5.893], [0.46, 9.126, 1.161], [7.931, 7.087, 0.549], [0.039, 11.258, 11.78], [5.982, 1.442, 2.409], [7.36, 4.796, 6.292], [2.127, 2.615, 1.865], [7.709, 0.65, 3.705], [7.215, 5.069, 9.323], [4.755, 1.176, 5.51], [4.844, 10.383, 9.45], [1.887, 0.499, 0.863], [7.093, 8.582, 2.648], [7.391, 8.934, 7.734], [3.214, 6.424, 9.238], [5.3, 3.534, 2.006], [1.069, 3.127, 9.997], [3.353, 0.942, 7.461], [3.068, 4.336, 10.217], [7.27, 10.38, 4.335], [4.72, 4.968, 4.784], [9.861, 5.669, 7.767], [8.859, 9.158, 0.07], [10.03, 0.781, 11.838], [10.784, 9.684, 5.672], [3.538, 9.884, 3.671], [1.375, 11.381, 9.841], [1.188, 10.402, 3.061], [8.591, 10.304, 6.313], [11.253, 2.196, 3.505], [9.906, 5.273, 10.908], [3.032, 7.826, 0.735], [9.835, 3.064, 6.272], [11.01, 3.108, 11.426], [3.639, 10.867, 1.407], [10.724, 10.22, 3.372], [4.377, 7.618, 3.628], [1.414, 2.388, 7.747], [9.441, 6.535, 5.006], [7.078, 5.904, 3.456], [2.016, 11.001, 7.545], [2.56, 6.254, 6.095], [3.239, 5.42, 2.148], [7.205, 1.719, 5.821], [11.762, 7.577, 6.321], [6.309, 6.626, 10.896], [11.493, 0.987, 7.498], [5.072, 10.765, 5.257], [11.486, 7.604, 9.405], [8.281, 0.158, 9.863]]}}, "run_times": ["melt and quenches on learned NEPs in LAMMPS, and an anneal on PET-MAD-S 1.6, 6 runs (109 atoms): 3,534 to 7,419 s each on 4 vCPUs (AMD EPYC, Intel Xeon).", "r²SCAN+rVV10 relaxation in VASP, 6 runs (109 atoms): 566 to 954 s each on 16 vCPUs (AMD EPYC).", "r²SCAN response to a field in VASP, 2 runs (109 atoms): 1,750 to 3,063 s each on 16 vCPUs (AMD EPYC).", "r²SCAN+rVV10 force constants in VASP, 2 runs (109 atoms): 749 to 832 s each on 16 vCPUs (AMD EPYC).", "r²SCAN+rVV10 elastic constants in VASP, 6 runs (109 atoms): 815 to 1,446 s each on 16 vCPUs (AMD EPYC).", "HSE06 levels in VASP, 4 runs (109 atoms): 96 to 132 s each on 16 vCPUs (AMD EPYC).", "r²SCAN optical spectrum in VASP, 4 runs (109 atoms): 352 to 439 s each on 16 vCPUs (AMD EPYC, Intel Xeon).", "r²SCAN response to a field in VASP, with no result, 2 runs: 56 to 5,016 s each on 16 vCPUs (Intel Xeon)."]}